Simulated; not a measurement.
{"series": "CH3* → CH2* + H* on Al₃Ta(110)", "what_changes": "the layer that covers the face", "about": "These values are gathered from the members' own records, and the series may have further members that aren't given here. A pair of members is compared in the methods that have both. The methods disagree on it if two put it in opposite orders, each by more than any stated margin, and it's otherwise too close to tell if one is within that margin. Signs are counted likewise. A percentage is null where the mean size is within the margin. Agreement between methods doesn't show that they're right.", "quantities": [{"quantity": "the top above the reactants, in eV", "methods_and_checks": ["Plane-wave PAW DFT. rev-vdW-DF2 made the structures and vibrations, from starts that learned potentials proposed, and r²SCAN+rVV10, optB88-vdW and RPBE are single points on those structures. optB88-vdW is close kin to rev-vdW-DF2, so their agreement shows little. RPBE has no dispersion, so it binds large fragments too weakly, to the slab and to each other. A star marks what is adsorbed. Energies are electronic, with no zero-point energy unless they say so. PET-MAD ran with D3 dispersion. A covered cell keeps its whole layer, and no barrier to getting through that is counted. Against 15 barriers of small molecules on Ru, Rh, Ir and NiAl, derived from measurements (three are those of functionals that match molecular beams, one of them RPBE), the mean absolute error was 0.41 eV (46% of the mean size) in rev-vdW-DF2, 0.50 (55%) in r²SCAN+rVV10, 0.35 (39%) in optB88-vdW and 0.16 (18%) in RPBE. On average rev-vdW-DF2 put the 7 from the gas 0.56 eV (77%) too low, the 5 splittings on the surface 0.29 eV (31%) too low and the 3 recombinations 0.28 eV (22%) too high. In rev-vdW-DF2, 29 differences between them of over 0.2 eV (0.87 on average) were 58% off, and 86% had the right sign. So rev-vdW-DF2 missed our pass mark (0.2 eV and 25%, with differences under 50% off and 85% right in sign). RPBE met it. Trends between faces are barely tested. No measured case had a halogen, a precursor or a large ligand, or was on Mo or a silicide. That check is of clean faces. Among spectators only two values were checked, water's binding among O on Ru and CO's barrier to burning among O on Rh (with 0.44 of a layer, against the measured 0.5), and the mean absolute error was 0.18 eV (20% of the mean size) in rev-vdW-DF2, 0.33 (37%) in r²SCAN+rVV10, 0.18 (21%) in optB88-vdW and 0.27 (30%) in RPBE. These are too few for a pass."], "members": [{"member": "none", "rev-vdW-DF2": 1.52, "r²SCAN+rVV10": 1.48, "optB88-vdW": 1.65, "RPBE": 1.81}, {"member": "CH3*, 12 in the cell, or 8.6 a nm²", "note": "Its own record lists doubts. ", "rev-vdW-DF2": 0.79, "r²SCAN+rVV10": 0.78, "optB88-vdW": 0.84, "RPBE": 0.9}], "agreement": {"margin": 0.05, "all methods but RPBE": {"on_each_member's_sign": {"agree": 2, "disagree": 0}, "on_each_pair's_order": {"agree": 1, "disagree": 0}}, "all methods": {"on_each_member's_sign": {"agree": 2, "disagree": 0}, "on_each_pair's_order": {"agree": 1, "disagree": 0}}, "r²SCAN+rVV10 against rev-vdW-DF2": {"on_each_member's_sign": {"agree": 2, "disagree": 0}, "on_each_pair's_order": {"agree": 1, "disagree": 0}, "mean_difference": -0.025, "mean_absolute_difference_as_percent_of_the_mean_size": 2.2, "mean_absolute_difference_in_changes_between_members_as_percent_of_their_mean_size": 4.1}, "optB88-vdW against rev-vdW-DF2": {"on_each_member's_sign": {"agree": 2, "disagree": 0}, "on_each_pair's_order": {"agree": 1, "disagree": 0}, "mean_difference": 0.09, "mean_absolute_difference_as_percent_of_the_mean_size": 7.8, "mean_absolute_difference_in_changes_between_members_as_percent_of_their_mean_size": 11.0}, "RPBE against rev-vdW-DF2": {"on_each_member's_sign": {"agree": 2, "disagree": 0}, "on_each_pair's_order": {"agree": 1, "disagree": 0}, "mean_difference": 0.2, "mean_absolute_difference_as_percent_of_the_mean_size": 17.3, "mean_absolute_difference_in_changes_between_members_as_percent_of_their_mean_size": 24.7}}}]}